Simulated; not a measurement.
{"material": "ErGa₃ on 6H-SiC(0001)", "family": "contacts to silicon carbide", "design": {"semiconductor": "6H-SiC", "face": "(0001)", "contact": "ErGa3"}, "name": "ErGa₃ on 6H-SiC(0001)", "semiconductor": "6H-SiC", "semiconductor_face": "(0001)", "contact": "ErGa3", "contact_structure": "relaxed from COD 1525486", "contact_space_group": "Pm-3m", "spin": "none, so any magnetic order is left out", "terminating_element": null, "segregated_element": null, "method": "Periodic cells of alternating semiconductor and contact, each with two interfaces and its own orientation of the contact, which takes the strain. The learned potential PET-MAD chose each cell's endings and arrangement. Our DFT code then relaxed all but the semiconductor's middle in r²SCAN (PAW, 480 eV). A barrier joins r²SCAN's Fermi level to the bulk's HSE06 band edges through the electrostatic potential in that middle, with spin–orbit coupling in the valence edge. It is the named face's, and the interface energy is the mean of that face's and the opposite one's. The interface energy is against the bulk semiconductor and the strained contact, whose strain energy is the learned potential's, at the chemical potentials given, which are in the middle of any range that is left free, and against the pure element for any added atoms. That with no reservoir has each cell at the potentials that favour it least, of those that the two crystals allow. A relaxation has settled once its forces are under 0.12 eV/Å and the next step promises under 0.03 eV, or once they are under 0.35 eV/Å and two steps have gained under 0.03 eV.", "check_against_measurements": {"summary": "This method failed its comparison with measurements on such contacts. Against 8 published barriers of cleanly laid or reacted contacts on bare 6H-SiC, it was 0.39 eV off (root mean square), and 0.18 eV too high on average. Seven more, on oxygen-covered 3C-SiC, were 0.71 eV too low. Over all 15, the difference between two contacts was 0.51 eV off, which is worse than the 0.41 eV of predicting none, and had the right sign in only 12 of 23 pairs that differ by 0.2 eV or more. Most compounds, and interface energies, are unchecked. The calculated gaps are 0.11 to 0.14 eV under the measured ones in Hara's thesis (Kyoto University). So these values are this method's, and aren't known to be a real contact's.", "properties": {}}, "known_limit": "Where our DFT code holds a lanthanide's 4f shell in the core, it uses pslibrary's PAW files with an added f projector. That projector was set by agreement with VASP, so a repeat in VASP isn't wholly independent.", "notes": ["with one cell, the barrier is that of the arrangement found, and another search could give a different one", "on this polar face the barrier is rough, as the potential's slope in the semiconductor's middle is followed in a straight line to the face", "the 4f electrons of Er are held in the core, as for a trivalent atom", "every interface is clean and at 0 K; the search lets the outer 3 to 4 Å of each crystal mix, which for a reactive metal can take up most or all of the contact, as that may be only 11 Å thick", "the search is short and can miss the lowest arrangement, and the barriers have no image lowering or band bending", "the k-mesh is shifted to leave out the zone's centre, so states at a band's very edge aren't sampled; a negative barrier means that the Fermi level lies in the band, and its size is rough", "VASP supplied the band edges' small steps from the k-mesh to the true extrema, and the spin–orbit shift", "the learned potential was given Y in place of Er", "the search could add or remove outer atoms, so the element that meets the contact needn't be the one that usually ends this face"], "electron_barrier_eV": 1.76, "hole_barrier_eV": 1.15, "hse06_band_gap_eV": 2.91, "interface_energy_J_per_m2": 1.42, "interface_energy_with_no_reservoir_J_per_m2": 1.77, "values_are": "means over the cells", "cells_without_a_result": 0, "barrier_standard_error_eV": 0.27, "barrier_standard_error_is": "from the 0.27 eV by which such a contact's cells usually scatter", "chemical_potentials_against_the_elements_eV": {"Si": -0.36, "C": -0.36, "Er": -1.09, "Ga": -0.36}, "cells": [{"contact_face": "(111)", "contact_strains_percent": [3.5, 3.5], "area_angstrom2": 32.8, "formula": "C36Er7Ga17Si36", "electron_barrier_eV": 1.76, "hole_barrier_eV": 1.15, "interface_energy_J_per_m2": 1.42, "rough_electron_barrier_at_the_opposite_face_eV": 1.52, "k_mesh": [6, 6, 1], "largest_force_eV_per_angstrom": 0.05, "relaxation_settled": true, "thickest_mixed_layer_angstrom": 0.0, "contact_atoms": 24, "contact_atoms_over_3.6_angstrom_from_the_semiconductors": 17, "structure_from_the_learned_potential": {"lattice_angstrom": [[6.153, 0.0, 0.0], [-3.077, 5.329, 0.0], [0.048, -0.002, 38.088]], "species": ["Ga", "Ga", "Ga", "Er", "Er", "Er", "Ga", "C", "C", "C", "C", "Si", "Si", "Si", "Si", "C", "C", "C", "C", "Si", "Si", "Si", "Si", "C", "C", "C", "C", "Si", "Si", "Si", "Si", "C", "C", "C", "C", "Si", "Si", "Si", "Si", "C", "C", "C", "C", "Si", "Si", "Si", "Si", "C", "C", "C", "C", "Si", "Si", "Si", "Si", "C", "C", "C", "C", "Si", "Si", "Si", "Si", "C", "C", "C", "C", "Si", "Si", "Si", "Si", "C", "C", "C", "C", "Si", "Si", "Si", "Si", "Ga", "Ga", "Ga", "Er", "Ga", "Er", "Ga", "Ga", "Ga", "Ga", "Ga", "Ga", "Er", "Ga", "Ga", "Ga", "Er"], "cartesian_positions_angstrom": [[4.433, 0.798, -14.895], [-0.03, 3.734, -14.894], [1.673, 0.789, -14.893], [3.044, 3.547, -14.913], [-0.013, 1.776, -12.556], [3.067, -0.002, -12.254], [3.044, 3.583, -12.212], [1.533, 0.889, -10.462], [-0.001, 3.545, -10.461], [4.62, 0.888, -10.462], [3.075, 3.553, -10.267], [-1.536, 4.441, -9.775], [3.076, 1.772, -9.778], [1.532, 4.442, -9.773], [-0.0, 1.774, -9.759], [-0.001, 1.775, -7.869], [-1.529, 4.446, -7.869], [3.075, 1.764, -7.87], [1.527, 4.446, -7.868], [3.075, 5.324, -7.245], [1.541, 2.666, -7.245], [4.61, 2.666, -7.246], [3.075, -0.0, -7.232], [-0.001, -0.0, -5.346], [4.614, 2.664, -5.347], [3.075, 0.0, -5.337], [1.537, 2.664, -5.346], [1.537, 4.44, -4.723], [3.076, 1.776, -4.723], [-1.539, 4.44, -4.723], [-0.001, 1.776, -4.725], [1.538, 4.441, -2.831], [3.077, 1.776, -2.831], [-1.538, 4.441, -2.831], [0.0, 1.776, -2.831], [0.0, 3.553, -2.204], [1.538, 0.888, -2.204], [3.077, 3.553, -2.204], [4.615, 0.888, -2.204], [0.0, 3.553, -0.317], [1.538, 0.888, -0.317], [3.077, 3.553, -0.317], [4.615, 0.888, -0.317], [0.0, 0.0, 0.314], [4.615, 2.664, 0.314], [3.077, 0.0, 0.314], [1.538, 2.664, 0.314], [0.0, 0.0, 2.206], [4.615, 2.664, 2.206], [3.077, 0.0, 2.206], [1.538, 2.664, 2.206], [0.0, 3.553, 2.831], [1.538, 0.888, 2.831], [3.077, 3.553, 2.831], [4.615, 0.888, 2.831], [0.0, 3.554, 4.72], [1.539, 0.889, 4.72], [3.076, 3.554, 4.722], [4.615, 0.889, 4.72], [1.537, 4.442, 5.35], [3.077, 1.777, 5.349], [-1.538, 4.442, 5.35], [-0.0, 1.778, 5.346], [-0.0, 1.777, 7.232], [1.538, 4.443, 7.24], [3.076, 1.777, 7.239], [-1.538, 4.443, 7.239], [-1.536, 2.664, 7.868], [1.535, 2.664, 7.869], [3.076, 5.334, 7.87], [-0.0, 5.331, 7.873], [1.529, 2.662, 9.76], [-1.531, 2.661, 9.761], [-0.002, 0.011, 9.762], [-0.001, 5.331, 9.78], [-1.542, 4.442, 10.392], [3.075, 1.782, 10.393], [1.54, 4.442, 10.394], [-0.0, 1.779, 10.451], [-1.713, 4.33, 12.827], [1.74, 4.321, 12.829], [3.089, 1.999, 12.827], [0.008, 1.768, 13.645], [0.01, 5.331, 14.538], [3.091, 3.546, 15.49], [1.324, 1.015, 16.256], [4.857, 1.011, 16.26], [0.014, 3.285, 16.253], [0.013, -0.16, 18.381], [-1.651, 2.731, 18.38], [1.688, 2.735, 18.377], [0.012, 5.321, 18.414], [3.097, 1.705, 20.85], [1.502, 4.468, 20.85], [-1.454, 4.473, 20.857], [0.021, 1.77, 20.809]]}, "structure_relaxed_in_r2scan": {"lattice_angstrom": [[6.153, 0.0, 0.0], [-3.077, 5.329, 0.0], [0.048, -0.015, 37.802]], "species": ["Ga", "Ga", "Ga", "Er", "Er", "Er", "Ga", "C", "C", "C", "C", "Si", "Si", "Si", "Si", "C", "C", "C", "C", "Si", "Si", "Si", "Si", "C", "C", "C", "C", "Si", "Si", "Si", "Si", "C", "C", "C", "C", "Si", "Si", "Si", "Si", "C", "C", "C", "C", "Si", "Si", "Si", "Si", "C", "C", "C", "C", "Si", "Si", "Si", "Si", "C", "C", "C", "C", "Si", "Si", "Si", "Si", "C", "C", "C", "C", "Si", "Si", "Si", "Si", "C", "C", "C", "C", "Si", "Si", "Si", "Si", "Ga", "Ga", "Ga", "Er", "Ga", "Er", "Ga", "Ga", "Ga", "Ga", "Ga", "Ga", "Er", "Ga", "Ga", "Ga", "Er"], "cartesian_positions_angstrom": [[4.412, 0.794, -14.808], [-0.027, 3.766, -14.808], [1.7, 0.786, -14.789], [3.047, 3.56, -14.856], [-0.004, 1.775, -12.504], [3.077, -0.003, -12.147], [3.067, 3.566, -12.204], [1.529, 0.891, -10.47], [-0.0, 3.539, -10.468], [4.625, 0.891, -10.468], [3.076, 3.551, -10.265], [-1.542, 4.436, -9.767], [3.077, 1.778, -9.768], [1.541, 4.437, -9.767], [0.0, 1.774, -9.75], [-0.001, 1.775, -7.873], [-1.528, 4.446, -7.869], [3.076, 1.762, -7.869], [1.526, 4.446, -7.869], [3.076, 5.324, -7.245], [1.541, 2.666, -7.244], [4.611, 2.666, -7.245], [3.076, -0.001, -7.225], [-0.001, -0.001, -5.348], [4.614, 2.664, -5.348], [3.076, -0.0, -5.336], [1.538, 2.664, -5.348], [1.538, 4.44, -4.718], [3.076, 1.776, -4.719], [-1.539, 4.44, -4.719], [-0.0, 1.776, -4.721], [1.538, 4.441, -2.831], [3.077, 1.776, -2.831], [-1.538, 4.441, -2.831], [0.0, 1.776, -2.831], [0.0, 3.553, -2.204], [1.538, 0.888, -2.204], [3.077, 3.553, -2.204], [4.615, 0.888, -2.204], [0.0, 3.553, -0.317], [1.538, 0.888, -0.317], [3.077, 3.553, -0.317], [4.615, 0.888, -0.317], [0.0, 0.0, 0.314], [4.615, 2.664, 0.314], [3.077, 0.0, 0.314], [1.538, 2.664, 0.314], [0.0, 0.0, 2.206], [4.615, 2.664, 2.206], [3.077, 0.0, 2.206], [1.538, 2.664, 2.206], [0.0, 3.553, 2.831], [1.538, 0.888, 2.831], [3.077, 3.553, 2.831], [4.615, 0.888, 2.831], [0.0, 3.553, 4.719], [1.538, 0.888, 4.718], [3.077, 3.553, 4.722], [4.615, 0.888, 4.719], [1.537, 4.442, 5.352], [3.076, 1.775, 5.351], [-1.537, 4.442, 5.352], [-0.0, 1.777, 5.35], [-0.0, 1.777, 7.236], [1.537, 4.442, 7.243], [3.076, 1.775, 7.243], [-1.537, 4.443, 7.243], [-1.535, 2.663, 7.876], [1.534, 2.662, 7.878], [3.077, 5.335, 7.878], [0.0, 5.329, 7.878], [1.53, 2.661, 9.772], [-1.535, 2.663, 9.769], [-0.001, 0.01, 9.772], [0.001, 5.329, 9.8], [-1.548, 4.437, 10.387], [3.075, 1.787, 10.387], [1.549, 4.435, 10.389], [-0.006, 1.78, 10.505], [-1.738, 4.313, 12.827], [1.747, 4.321, 12.825], [3.089, 2.016, 12.827], [0.005, 1.773, 13.572], [0.023, 5.319, 14.492], [3.079, 3.554, 15.543], [1.325, 1.015, 16.167], [4.856, 1.021, 16.164], [0.008, 3.283, 16.163], [0.012, -0.114, 18.327], [-1.633, 2.723, 18.327], [1.646, 2.716, 18.326], [0.014, 5.324, 18.257], [3.109, 1.675, 20.69], [1.502, 4.467, 20.66], [-1.43, 4.471, 20.691], [0.025, 1.766, 20.719]]}}], "notes_on_the_results": {"notes": ["the search could add or remove atoms at the chemical potentials given, as if from a reservoir, and the interface energy includes what that gained; had the two crystals been their only source, with pure elements left over, the same cells would give 1.77 J/m², or less if those elements reacted in turn"]}, "run_times": ["structure search with the learned potential PET-MAD (96 atoms): 518 s on 16 vCPUs (AMD EPYC).", "r²SCAN relaxation in our DFT code (96 atoms): 239 s on 16 vCPUs (AMD EPYC).", "r²SCAN single point in our DFT code (96 atoms): 476 s on 16 vCPUs (Intel Xeon)."]}